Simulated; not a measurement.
{"formula": "RbNaSnF6", "space_group": "P-31c", "property": "electric field gradients and quadrupole couplings", "method": {"name": "r²SCAN", "program": "dft", "known_error": "In our tests on 74 crystals, 83 quadrupole couplings of various elements lay typically 10% from the measured ones, and within 25% four times in five, though small ones can be far off."}, "notes": ["The gradients are for atoms at rest. Vzz is the tensor's principal value of largest size. A coupling is the size of eQVzz/h, for the isotope's tabulated quadrupole moment Q (Stone, IAEA, INDC(NDS)-0833, 2021).", "Spin–orbit coupling is left out, which can move the gradients at and beside Sn. In our tests it moved some heavy elements' by next to nothing, and Bi's in Bi₂Se₃ by over half.", "The remaining notes are on the crystal's structure and ground state.", "The gap of a halide in r²SCAN is typically 25 to 35% too narrow, by our tests."], "values": {"sites": {"Rb": {"Vzz_1e21_V_per_m2": -2.12, "asymmetry": 0.0, "isotope": "87Rb", "quadrupole_coupling_size_MHz": 6.84, "highest_NQR_line_MHz": 3.42}, "Na": {"Vzz_1e21_V_per_m2": 0.57, "asymmetry": 0.0, "Vzz_axis": "along c", "isotope": "23Na", "quadrupole_coupling_size_MHz": 1.44, "highest_NQR_line_MHz": 0.718}, "Sn": {"Vzz_1e21_V_per_m2": 1.66, "asymmetry": 0.0}, "F": {"Vzz_1e21_V_per_m2": 10.7, "asymmetry": 0.07}}}, "structure": {"cell": {"a": 5.785, "c": 11.666}, "sites": [["Rb", "2b", 0, 0, 0], ["Na", "2c", "1/3", "2/3", 0.25], ["Sn", "2d", "2/3", "1/3", 0.25], ["F", "12i", 0.0415, 0.3954, 0.6544]], "relaxed_in": "r²SCAN", "starting_structure": "a calculated one from the Alexandria database"}, "ground_state": {"method": "r²SCAN", "program": "dft", "energy_above_hull_meV_per_atom": 20, "magnetic_order": "none"}, "notes_on_the_results": {"notes": ["The remaining notes are on the crystal's structure and ground state.", "Another structure of this formula, a measured one (COD 1534505) in space group Pbcn, lies 19 meV per atom below the crystal."]}, "run_times": {"this_property": ["r²SCAN single point with electric field gradients (18 atoms, 150 k-points): 24 s on 4 vCPUs (Intel Xeon)."]}}